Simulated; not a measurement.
{"material": "amorphous Ti₀.₈Ho₀.₂O₁.₉ on Si", "family": "amorphous insulators on silicon, germanium and other cubic channels", "design": {"channel": "Si", "host": "Ti", "guest": "Ho", "share": 0.2, "nitrogen": 0}, "what": "one periodic stack of amorphous Ti₀.₈Ho₀.₂O₁.₉ and Si(001), with two interfaces", "formula": "Ho8Ti32O92Si88", "method": "A stack is periodic, with two abrupt interfaces on Si(001), and has no native oxide, interlayer, hydrogen or fixed charge. The insulator has just enough extra anions to take the electrons of the faces' cut bonds. The insulator was melted and quenched between the faces by the learned potential PET-MAD, with every mass set to 25 u, under restraints that keep the channel whole, its back bonds free of anions, the anions apart and the film unpolarised. Then r²SCAN relaxed it for up to about eight steps at one k-point, with the channel's inner planes held, and lined up the two sides by the potentials at their atoms. The insulator's edges are medians over 6 cells of the glass alone, which PET-MAD quenched and r²SCAN relaxed. They are from PBE0 with 1/ε∞ of exact exchange, in one snapshot of PET-MAD's zero-point and 300 K vibrations. The channel's edges are HSE06's at r²SCAN's lattice, with the valence edge raised as spin–orbit coupling raises r²SCAN's. The code is our DFT code, but for the channel's lattice and spin–orbit shift and the glass's ε∞, which are VASP's.", "check_against_measurements": {"summary": "This method failed its check, against internal photoemission from one group on 12 channels and photoemission from seven groups on silicon. Between channels, a change in the insulator's conduction edge over the channel's valence edge was 0.68 eV off (root mean square), where 0.5 was allowed and predicting no change gives 0.70. A change of insulator was 0.69 eV off for electrons, against 0.64, and 0.87 for holes, against 0.92. Without silica, both were about twice as far off as predicting no change. Against internal photoemission, the conduction edges of insulators other than silica lay 0.5 eV too low on silicon, on average, and 0.5 eV too high on germanium. Barriers for holes were 0.7 eV too high on average, and Al₂O₃'s and HfO₂'s on silicon 0.9 to 2.3 eV too high. Nine of the alloy channels weren't compared, SiGe among them. The channel's gap, which the barrier for electrons subtracts, is unchecked, as are the density, the permittivity and the bonds.", "properties": {}}, "known_limit": "Where our DFT code holds a lanthanide's 4f shell in the core, it uses pslibrary's PAW files with an added f projector. That projector was set by agreement with VASP, so a repeat in VASP isn't wholly independent.", "caveats": ["The potential feels no long-range field, and it sets where the ions near the interface end up, and so the interface's dipole. Melting eight pairs again in r²SCAN moved their mean barriers by up to 0.7 eV, and the standard errors leave that out.", "A stack has a gap if r²SCAN gives it over 0.3 eV at its one k-point. The others are averaged in, and the mean is unsound if they are the majority.", "The learned potential treated Ho as Y. DFT has Ho with its 4f shell in the core, so the edges leave out any 4f levels.", "By our own rule, a cell is partly crystallised if its cations' strongest Bragg peak is over half a perfect crystal's. Glassy ones have 0.15 to 0.4 of it, and some lie between.", "The hybrid's gaps of these glasses can miss those of real films by about 2 eV either way. Silica's is 9.9 eV against a measured 8.9 (Afanas'ev and Stesmans, 2000)."], "against_photoemission": "This very pair wasn't compared. In the check's TiO₂ on Si, the barrier for holes is 1.13 eV above one group's measured value. This design may miss by another amount.", "this_stack": {"electron_barrier_ev": 0.23, "hole_barrier_ev": 3.441, "r2scan_gap_at_one_k_point_ev": 0.459}, "mean_of_all_stacks": {"electron_barrier_ev": null, "hole_barrier_ev": null, "percent_with_a_gap": 20.0}, "partly_crystallised": false, "strongest_bragg_peak_of_the_cations": 0.309, "mean_atom_of_the_channel_faces": {"bonds_to_insulator_anions": 2.0, "bonds_to_insulator_cations": 0.062, "bonds_along_the_face": 0.0, "share_with_under_four_bonds": 0.0}, "largest_force_left_ev_angstrom": 0.311, "quench_ps": 13.8, "structure_from_learned_potential": {"lattice_angstrom": [[10.88, 0.0, 0.0], [0.0, 10.88, 0.0], [0.0, 0.0, 31.063]], "sites_fractional": [["Si", 0.0246, 0.033, 0.4387], ["Si", 0.2384, 0.2354, 0.4453], ["Si", 0.0204, 0.5142, 0.4394], ["Si", 0.273, 0.7667, 0.4435], ["Si", 0.482, 0.9786, 0.4399], ["Si", 0.7572, 0.2581, 0.4327], ["Si", 0.5192, 0.5214, 0.4343], ["Si", 0.728, 0.723, 0.439], ["Si", 0.1321, 0.3733, 0.3972], ["Si", 0.3787, 0.1293, 0.3982], ["Si", 0.1281, 0.8764, 0.3989], ["Si", 0.3742, 0.6315, 0.3945], ["Si", 0.6256, 0.3788, 0.3912], ["Si", 0.8841, 0.1302, 0.3918], ["Si", 0.6284, 0.8744, 0.396], ["Si", 0.8737, 0.6197, 0.3958], ["Si", 0.0066, 0.2559, 0.3499], ["Si", 0.2513, 0.0018, 0.3527], ["Si", 0.0009, 0.7518, 0.3532], ["Si", 0.2518, 0.501, 0.3517], ["Si", 0.4984, 0.25, 0.3509], ["Si", 0.7526, 0.0007, 0.3515], ["Si", 0.5017, 0.7535, 0.3505], ["Si", 0.7532, 0.5009, 0.3492], ["Si", 0.125, 0.125, 0.3065], ["Si", 0.375, 0.375, 0.3065], ["Si", 0.125, 0.625, 0.3065], ["Si", 0.375, 0.875, 0.3065], ["Si", 0.625, 0.125, 0.3065], ["Si", 0.875, 0.375, 0.3065], ["Si", 0.625, 0.625, 0.3065], ["Si", 0.875, 0.875, 0.3065], ["Si", 0.0, 0.0, 0.2627], ["Si", 0.25, 0.25, 0.2627], ["Si", 0.0, 0.5, 0.2627], ["Si", 0.25, 0.75, 0.2627], ["Si", 0.5, 0.0, 0.2627], ["Si", 0.75, 0.25, 0.2627], ["Si", 0.5, 0.5, 0.2627], ["Si", 0.75, 0.75, 0.2627], ["Si", 0.125, 0.375, 0.2189], ["Si", 0.375, 0.125, 0.2189], ["Si", 0.125, 0.875, 0.2189], ["Si", 0.375, 0.625, 0.2189], ["Si", 0.625, 0.375, 0.2189], ["Si", 0.875, 0.125, 0.2189], ["Si", 0.625, 0.875, 0.2189], ["Si", 0.875, 0.625, 0.2189], ["Si", 0.0, 0.25, 0.1751], ["Si", 0.25, 0.0, 0.1751], ["Si", 0.0, 0.75, 0.1751], ["Si", 0.25, 0.5, 0.1751], ["Si", 0.5, 0.25, 0.1751], ["Si", 0.75, 0.0, 0.1751], ["Si", 0.5, 0.75, 0.1751], ["Si", 0.75, 0.5, 0.1751], ["Si", 0.125, 0.125, 0.1313], ["Si", 0.375, 0.375, 0.1313], ["Si", 0.125, 0.625, 0.1313], ["Si", 0.375, 0.875, 0.1313], ["Si", 0.625, 0.125, 0.1313], ["Si", 0.875, 0.375, 0.1313], ["Si", 0.625, 0.625, 0.1313], ["Si", 0.875, 0.875, 0.1313], ["Si", 0.9962, 0.9998, 0.0865], ["Si", 0.2498, 0.2506, 0.0873], ["Si", 0.9955, 0.5011, 0.087], ["Si", 0.248, 0.7534, 0.0874], ["Si", 0.4968, 0.0, 0.0872], ["Si", 0.7488, 0.25, 0.0855], ["Si", 0.4977, 0.4981, 0.0882], ["Si", 0.7511, 0.7508, 0.0867], ["Si", 0.1197, 0.3727, 0.0445], ["Si", 0.3675, 0.1203, 0.0429], ["Si", 0.1223, 0.8765, 0.0426], ["Si", 0.3698, 0.6208, 0.0458], ["Si", 0.615, 0.373, 0.0425], ["Si", 0.8691, 0.1184, 0.0404], ["Si", 0.6226, 0.8749, 0.0439], ["Si", 0.8696, 0.6226, 0.0411], ["Si", 0.0132, 0.2318, 0.0005], ["Si", 0.2215, 0.0216, 0.997], ["Si", 0.0207, 0.7281, 0.0002], ["Si", 0.2255, 0.5166, 0.0023], ["Si", 0.5097, 0.224, 0.9995], ["Si", 0.7187, 0.0145, 0.9956], ["Si", 0.5122, 0.7285, 0.0046], ["Si", 0.7149, 0.5194, 0.9994], ["Ti", 0.6753, 0.0146, 0.6865], ["Ti", 0.6372, 0.3714, 0.5727], ["Ho", 0.1681, 0.9942, 0.8885], ["O", 0.3073, 0.8357, 0.872], ["O", 0.6763, 0.4866, 0.6239], ["O", 0.1786, 0.6459, 0.6125], ["O", 0.5225, 0.4773, 0.5548], ["O", 0.1129, 0.1486, 0.6292], ["O", 0.5117, 0.8704, 0.5779], ["O", 0.4574, 0.2467, 0.9513], ["O", 0.5217, 0.0324, 0.8836], ["O", 0.7251, 0.9688, 0.6337], ["O", 0.3688, 0.1769, 0.6679], ["Ho", 0.4468, 0.9172, 0.8187], ["Ti", 0.2388, 0.6467, 0.7551], ["Ho", 0.3278, 0.8027, 0.5819], ["Ti", 0.4227, 0.7509, 0.9046], ["O", 0.1954, 0.9946, 0.5651], ["O", 0.9528, 0.0081, 0.5811], ["O", 0.3242, 0.3284, 0.5856], ["Ti", 0.232, 0.4947, 0.899], ["O", 0.5223, 0.2894, 0.8627], ["Ti", 0.3615, 0.0103, 0.6792], ["O", 0.0064, 0.3918, 0.7387], ["Ti", 0.9799, 0.2579, 0.8981], ["O", 0.7975, 0.7806, 0.8919], ["O", 0.5125, 0.2539, 0.5344], ["O", 0.6216, 0.6201, 0.4524], ["Ti", 0.2096, 0.4733, 0.6012], ["O", 0.5161, 0.9597, 0.6869], ["O", 0.8166, 0.3718, 0.7805], ["O", 0.7994, 0.4808, 0.5568], ["O", 0.8258, 0.3023, 0.8756], ["O", 0.4467, 0.4495, 0.4729], ["Ti", 0.6878, 0.9101, 0.8918], ["Ti", 0.6667, 0.8632, 0.5929], ["Ti", 0.104, 0.9896, 0.6138], ["O", 0.1312, 0.1325, 0.4541], ["O", 0.6762, 0.1632, 0.4615], ["O", 0.2046, 0.9978, 0.8152], ["O", 0.5813, 0.5906, 0.7816], ["Ti", 0.2152, 0.2808, 0.8398], ["O", 0.2717, 0.4679, 0.9555], ["O", 0.0481, 0.2495, 0.8234], ["O", 0.9813, 0.7758, 0.9525], ["O", 0.9172, 0.5633, 0.8905], ["Ti", 0.1951, 0.0916, 0.7682], ["O", 0.9219, 0.6201, 0.6369], ["O", 0.1531, 0.6352, 0.8866], ["O", 0.2889, 0.1672, 0.8769], ["O", 0.8086, 0.227, 0.6181], ["Ho", 0.0619, 0.3029, 0.6739], ["Ti", 0.07, 0.698, 0.6536], ["O", 0.2675, 0.7362, 0.4968], ["O", 0.6856, 0.181, 0.6937], ["O", 0.0109, 0.4784, 0.493], ["O", 0.0579, 0.1585, 0.7367], ["O", 0.6225, 0.128, 0.9927], ["O", 0.6796, 0.4304, 0.7114], ["O", 0.2582, 0.5093, 0.5404], ["O", 0.4208, 0.6528, 0.619], ["O", 0.1199, 0.1312, 0.9886], ["Ti", 0.7209, 0.9931, 0.7868], ["O", 0.7962, 0.7784, 0.4793], ["O", 0.2724, 0.229, 0.7873], ["O", 0.7535, 0.9822, 0.8467], ["O", 0.042, 0.8553, 0.6452], ["O", 0.5663, 0.2896, 0.6205], ["O", 0.6152, 0.8376, 0.7867], ["Ti", 0.9558, 0.2535, 0.7746], ["Ti", 0.4013, 0.3901, 0.5252], ["O", 0.6159, 0.629, 0.989], ["O", 0.5527, 0.6609, 0.7058], ["O", 0.8717, 0.3782, 0.6762], ["Ti", 0.8427, 0.1373, 0.5727], ["O", 0.74, 0.2614, 0.5378], ["O", 0.5319, 0.362, 0.7774], ["O", 0.1261, 0.6289, 0.7981], ["O", 0.8084, 0.6306, 0.7419], ["O", 0.1239, 0.6223, 0.9908], ["O", 0.5105, 0.0183, 0.4898], ["O", 0.5828, 0.0771, 0.7926], ["O", 0.0074, 0.1028, 0.8969], ["O", 0.2719, 0.2755, 0.4959], ["O", 0.3099, 0.7654, 0.7913], ["O", 0.3536, 0.5272, 0.7532], ["O", 0.2946, 0.4269, 0.8459], ["Ti", 0.3972, 0.3207, 0.6431], ["O", 0.7189, 0.023, 0.5495], ["Ti", 0.5153, 0.477, 0.7371], ["O", 0.5517, 0.8019, 0.8732], ["O", 0.6653, 0.7155, 0.6301], ["Ti", 0.7915, 0.6131, 0.602], ["Ho", 0.4868, 0.4885, 0.8357], ["O", 0.9667, 0.2355, 0.5397], ["Ti", 0.6152, 0.1278, 0.5141], ["O", 0.4698, 0.4467, 0.6758], ["Ho", 0.1631, 0.2048, 0.5561], ["Ti", 0.6571, 0.7066, 0.7509], ["Ti", 0.1479, 0.6144, 0.5096], ["Ti", 0.8849, 0.3743, 0.5198], ["O", 0.449, 0.7821, 0.9609], ["O", 0.9611, 0.9942, 0.4823], ["O", 0.2586, 0.9733, 0.9503], ["O", 0.1227, 0.3597, 0.8915], ["Ti", 0.4538, 0.1778, 0.8967], ["O", 0.0769, 0.3898, 0.5942], ["O", 0.753, 0.9341, 0.7294], ["O", 0.7321, 0.9668, 0.9463], ["O", 0.2787, 0.922, 0.6389], ["O", 0.8334, 0.352, 0.4642], ["O", 0.7482, 0.462, 0.9531], ["Ti", 0.7863, 0.4603, 0.8959], ["Ho", 0.9165, 0.8554, 0.5261], ["Ti", 0.8425, 0.4658, 0.7323], ["O", 0.239, 0.4024, 0.6566], ["O", 0.0497, 0.7088, 0.5383], ["Ti", 0.1785, 0.7395, 0.8382], ["O", 0.3968, 0.5918, 0.8914], ["O", 0.9597, 0.2893, 0.956], ["Ti", 0.9496, 0.7255, 0.8974], ["O", 0.0488, 0.8289, 0.8593], ["O", 0.827, 0.136, 0.7845], ["O", 0.1494, 0.6741, 0.7054], ["O", 0.2913, 0.0027, 0.732], ["O", 0.1254, 0.6218, 0.4487], ["Ho", 0.678, 0.26, 0.8159], ["O", 0.7848, 0.755, 0.5676], ["Ti", 0.5432, 0.6009, 0.6489], ["O", 0.3777, 0.8749, 0.445], ["O", 0.6695, 0.493, 0.8599], ["Ti", 0.7141, 0.3207, 0.6634]]}, "structure_after_r2scan": {"lattice_angstrom": [[10.88, 0.0, 0.0], [0.0, 10.88, 0.0], [0.0, 0.0, 31.063]], "sites_fractional": [["Si", 0.028, 0.0353, 0.4393], ["Si", 0.241, 0.2342, 0.4414], ["Si", 0.021, 0.5156, 0.4379], ["Si", 0.2786, 0.7705, 0.4424], ["Si", 0.4846, 0.9823, 0.4395], ["Si", 0.7628, 0.2594, 0.4325], ["Si", 0.5211, 0.5262, 0.4324], ["Si", 0.7296, 0.7234, 0.4371], ["Si", 0.132, 0.374, 0.3964], ["Si", 0.3805, 0.128, 0.3967], ["Si", 0.1294, 0.8778, 0.3996], ["Si", 0.3761, 0.6346, 0.3934], ["Si", 0.6262, 0.3777, 0.3921], ["Si", 0.889, 0.132, 0.3919], ["Si", 0.6304, 0.8774, 0.3963], ["Si", 0.8738, 0.6196, 0.3947], ["Si", 0.0077, 0.2569, 0.3489], ["Si", 0.251, 0.001, 0.3521], ["Si", 0.0024, 0.7525, 0.353], ["Si", 0.2532, 0.5025, 0.3512], ["Si", 0.4999, 0.2506, 0.3503], ["Si", 0.7544, 0.0024, 0.3515], ["Si", 0.504, 0.7565, 0.35], ["Si", 0.7529, 0.4997, 0.3489], ["Si", 0.125, 0.125, 0.3065], ["Si", 0.375, 0.375, 0.3065], ["Si", 0.125, 0.625, 0.3065], ["Si", 0.375, 0.875, 0.3065], ["Si", 0.625, 0.125, 0.3065], ["Si", 0.875, 0.375, 0.3065], ["Si", 0.625, 0.625, 0.3065], ["Si", 0.875, 0.875, 0.3065], ["Si", 0.0, 0.0, 0.2627], ["Si", 0.25, 0.25, 0.2627], ["Si", 0.0, 0.5, 0.2627], ["Si", 0.25, 0.75, 0.2627], ["Si", 0.5, 0.0, 0.2627], ["Si", 0.75, 0.25, 0.2627], ["Si", 0.5, 0.5, 0.2627], ["Si", 0.75, 0.75, 0.2627], ["Si", 0.125, 0.375, 0.2189], ["Si", 0.375, 0.125, 0.2189], ["Si", 0.125, 0.875, 0.2189], ["Si", 0.375, 0.625, 0.2189], ["Si", 0.625, 0.375, 0.2189], ["Si", 0.875, 0.125, 0.2189], ["Si", 0.625, 0.875, 0.2189], ["Si", 0.875, 0.625, 0.2189], ["Si", 0.0, 0.25, 0.1751], ["Si", 0.25, 0.0, 0.1751], ["Si", 0.0, 0.75, 0.1751], ["Si", 0.25, 0.5, 0.1751], ["Si", 0.5, 0.25, 0.1751], ["Si", 0.75, 0.0, 0.1751], ["Si", 0.5, 0.75, 0.1751], ["Si", 0.75, 0.5, 0.1751], ["Si", 0.125, 0.125, 0.1313], ["Si", 0.375, 0.375, 0.1313], ["Si", 0.125, 0.625, 0.1313], ["Si", 0.375, 0.875, 0.1313], ["Si", 0.625, 0.125, 0.1313], ["Si", 0.875, 0.375, 0.1313], ["Si", 0.625, 0.625, 0.1313], ["Si", 0.875, 0.875, 0.1313], ["Si", 0.9976, 0.9986, 0.0862], ["Si", 0.2512, 0.2488, 0.0872], ["Si", 0.9966, 0.4997, 0.0869], ["Si", 0.249, 0.7526, 0.0876], ["Si", 0.4982, 0.9991, 0.0874], ["Si", 0.7497, 0.2485, 0.0852], ["Si", 0.5001, 0.4958, 0.0881], ["Si", 0.753, 0.749, 0.0867], ["Si", 0.1202, 0.3699, 0.0443], ["Si", 0.3697, 0.1182, 0.0425], ["Si", 0.1242, 0.8748, 0.0419], ["Si", 0.3723, 0.6202, 0.0464], ["Si", 0.6165, 0.3704, 0.0414], ["Si", 0.8706, 0.1173, 0.0398], ["Si", 0.6247, 0.8739, 0.0441], ["Si", 0.8709, 0.6205, 0.0403], ["Si", 0.0169, 0.2273, 0.9999], ["Si", 0.2253, 0.0185, 0.9968], ["Si", 0.0244, 0.7242, 0.0004], ["Si", 0.2288, 0.5147, 0.0041], ["Si", 0.5124, 0.2191, 0.999], ["Si", 0.7209, 0.0112, 0.9959], ["Si", 0.5157, 0.7263, 0.0056], ["Si", 0.716, 0.5179, 0.999], ["Ti", 0.6827, 0.0202, 0.6836], ["Ti", 0.6383, 0.3804, 0.5679], ["Ho", 0.1889, 0.9875, 0.8869], ["O", 0.3203, 0.8199, 0.8724], ["O", 0.6726, 0.4942, 0.622], ["O", 0.1828, 0.6483, 0.6119], ["O", 0.5167, 0.4844, 0.5541], ["O", 0.1273, 0.148, 0.618], ["O", 0.516, 0.8732, 0.5767], ["O", 0.4562, 0.2419, 0.9507], ["O", 0.5164, 0.022, 0.8828], ["O", 0.7405, 0.9679, 0.6326], ["O", 0.3809, 0.1697, 0.6589], ["Ho", 0.4592, 0.9112, 0.8217], ["Ti", 0.2364, 0.6417, 0.7535], ["Ho", 0.3357, 0.7992, 0.5763], ["Ti", 0.4358, 0.7414, 0.9061], ["O", 0.2111, 0.9786, 0.5583], ["O", 0.9708, 0.0006, 0.5745], ["O", 0.3204, 0.3191, 0.5788], ["Ti", 0.2427, 0.4864, 0.9014], ["O", 0.5318, 0.2827, 0.8638], ["Ti", 0.3733, 0.0053, 0.6732], ["O", 0.9976, 0.3406, 0.727], ["Ti", 0.9927, 0.2504, 0.8966], ["O", 0.8153, 0.7743, 0.8889], ["O", 0.5276, 0.2676, 0.5288], ["O", 0.6227, 0.6227, 0.452], ["Ti", 0.207, 0.4765, 0.5983], ["O", 0.5274, 0.9545, 0.6823], ["O", 0.8307, 0.3701, 0.7814], ["O", 0.7985, 0.4849, 0.5556], ["O", 0.8343, 0.2925, 0.8761], ["O", 0.4445, 0.4597, 0.4714], ["Ti", 0.7015, 0.897, 0.8926], ["Ti", 0.6721, 0.8695, 0.5912], ["Ti", 0.1202, 0.9861, 0.6082], ["O", 0.1381, 0.1312, 0.4588], ["O", 0.6922, 0.1592, 0.4627], ["O", 0.2581, 0.9875, 0.8159], ["O", 0.5661, 0.5851, 0.7831], ["Ti", 0.2208, 0.2827, 0.8383], ["O", 0.2805, 0.4644, 0.9578], ["O", 0.0511, 0.2669, 0.8245], ["O", 0.989, 0.7702, 0.9514], ["O", 0.9273, 0.5539, 0.891], ["Ti", 0.2189, 0.0769, 0.7688], ["O", 0.9223, 0.633, 0.6353], ["O", 0.1606, 0.6256, 0.8875], ["O", 0.2943, 0.1673, 0.8753], ["O", 0.8659, 0.2089, 0.62], ["Ho", 0.0265, 0.3021, 0.653], ["Ti", 0.0733, 0.7045, 0.6518], ["O", 0.2714, 0.7343, 0.4956], ["O", 0.6818, 0.1877, 0.687], ["O", 0.0128, 0.4803, 0.4919], ["O", 0.0603, 0.1047, 0.7542], ["O", 0.6242, 0.1233, 0.9888], ["O", 0.6762, 0.4236, 0.7174], ["O", 0.2564, 0.5105, 0.5386], ["O", 0.4219, 0.6521, 0.6181], ["O", 0.1235, 0.1275, 0.9878], ["Ti", 0.723, 0.9937, 0.7864], ["O", 0.7994, 0.7772, 0.4776], ["O", 0.2742, 0.2272, 0.786], ["O", 0.7528, 0.9772, 0.8468], ["O", 0.0526, 0.8633, 0.6435], ["O", 0.5777, 0.288, 0.6136], ["O", 0.6257, 0.8323, 0.7841], ["Ti", 0.966, 0.2356, 0.7743], ["Ti", 0.4015, 0.394, 0.5222], ["O", 0.6178, 0.628, 0.9875], ["O", 0.5547, 0.6507, 0.706], ["O", 0.8484, 0.396, 0.6704], ["Ti", 0.8632, 0.1337, 0.571], ["O", 0.7541, 0.2593, 0.5414], ["O", 0.5286, 0.3584, 0.7795], ["O", 0.1307, 0.617, 0.7976], ["O", 0.8073, 0.6183, 0.7431], ["O", 0.1285, 0.6194, 0.9901], ["O", 0.5146, 0.0274, 0.4893], ["O", 0.5841, 0.074, 0.7932], ["O", 0.0277, 0.0967, 0.8926], ["O", 0.284, 0.2771, 0.4909], ["O", 0.3161, 0.7503, 0.7906], ["O", 0.3439, 0.5167, 0.7455], ["O", 0.3025, 0.427, 0.8457], ["Ti", 0.3959, 0.3158, 0.6356], ["O", 0.7277, 0.0215, 0.5496], ["Ti", 0.5056, 0.4684, 0.738], ["O", 0.5664, 0.7903, 0.8742], ["O", 0.6649, 0.7194, 0.6287], ["Ti", 0.792, 0.6193, 0.6007], ["Ho", 0.4978, 0.4789, 0.8394], ["O", 0.9839, 0.2379, 0.538], ["Ti", 0.6255, 0.1294, 0.5141], ["O", 0.4882, 0.4291, 0.6724], ["Ho", 0.1752, 0.175, 0.5411], ["Ti", 0.656, 0.6917, 0.7526], ["Ti", 0.1478, 0.6166, 0.5075], ["Ti", 0.8915, 0.3753, 0.5202], ["O", 0.4526, 0.7826, 0.9618], ["O", 0.9614, 0.0013, 0.4832], ["O", 0.2649, 0.9722, 0.9495], ["O", 0.1361, 0.354, 0.8936], ["Ti", 0.457, 0.1711, 0.8966], ["O", 0.0588, 0.4192, 0.5958], ["O", 0.7622, 0.9547, 0.7282], ["O", 0.7401, 0.9571, 0.9468], ["O", 0.2892, 0.9177, 0.6331], ["O", 0.8346, 0.3534, 0.4658], ["O", 0.7491, 0.4606, 0.9519], ["Ti", 0.797, 0.4507, 0.8959], ["Ho", 0.918, 0.8526, 0.523], ["Ti", 0.8436, 0.453, 0.7315], ["O", 0.2446, 0.3958, 0.65], ["O", 0.0528, 0.7121, 0.5373], ["Ti", 0.1922, 0.7248, 0.8385], ["O", 0.4102, 0.5811, 0.894], ["O", 0.9653, 0.2815, 0.9542], ["Ti", 0.9662, 0.7162, 0.8967], ["O", 0.068, 0.8218, 0.858], ["O", 0.8263, 0.1366, 0.7867], ["O", 0.143, 0.6769, 0.7051], ["O", 0.3006, 0.0009, 0.725], ["O", 0.1233, 0.6257, 0.4472], ["Ho", 0.6898, 0.264, 0.8176], ["O", 0.7867, 0.7593, 0.5662], ["Ti", 0.5453, 0.6028, 0.6479], ["O", 0.3812, 0.879, 0.4477], ["O", 0.6867, 0.4749, 0.8555], ["Ti", 0.6884, 0.341, 0.6643]]}, "definitions": "The barrier for holes is the channel's valence edge less the insulator's, and that for electrons is the insulator's conduction edge less the channel's. By our own rule, the glass's valence edge passes over one filled level for every 20 anions, which in oxides usually puts it 0.2 to 0.7 eV under the highest, and with nitrogen can put it further. Its conduction edge passes over up to as many empty levels that are spread over fewer than ten atoms.", "notes_on_the_results": {"why_null": "Most of this design's stacks have no gap, so charge can cross their interfaces and pin the line-up. The mean barriers are left null, as are those of each stack with no gap."}, "run_times": ["r²SCAN and HSE06 on the channel's crystal in our DFT code (8 atoms): 26 s on 16 vCPUs (Intel Xeon).", "melt, quench and vibrations of the glass with PET-MAD, 6 runs (116 atoms): 2,146 to 2,711 s each on 4 vCPUs (AMD EPYC).", "r²SCAN relaxation of the glass in our DFT code, 6 runs (116 atoms): 405 to 907 s each on 16 vCPUs (AMD EPYC, Intel Xeon).", "levels of the glass in our DFT code, once with HSE06 and twice with dielectric-dependent PBE0, 6 runs (116 atoms): 540 to 1,099 s each on 16 vCPUs (AMD EPYC, Intel Xeon).", "melt and quench of the insulator on the channel with PET-MAD, 10 runs (220 atoms): 567 to 1,197 s each on 16 vCPUs (AMD EPYC, Intel Xeon).", "r²SCAN relaxation of the stack in our DFT code, 10 runs (220 atoms): 163 to 429 s each on 16 vCPUs (AMD EPYC, Intel Xeon)."]}